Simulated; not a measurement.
{"formula": "GeRuSe", "space_group": "Pmn2_1", "property": "relaxed structure and formation energy", "method": {"name": "r²SCAN", "program": "dft", "known_error": "On compounds other than oxides and halides in our tests, it missed measured formation enthalpies by 0.06 eV per atom and volumes by 1.6% on average. Its competing phases and elements may have used any of our builds. Put on one zero, their energies agreed within 0.13 meV per atom in nine of ten, but about one magnetic run in fifty ended in another state."}, "notes": ["A learned potential took the relaxation's first steps, and DFT finished it. No distortion of lower symmetry was looked for, except any that an order of spins or orbitals brings, so the crystal may be unstable against one.", "The hull is built from a list of measured and predicted phases of these elements, in the same method. Most of those were relaxed by a learned potential and then loosely by DFT, which in a few left the potential's cell as it was.", "In our tests the cohesive energies of 22 transition metals missed by 0.4 eV per atom on average, and a compound carries its elements' errors in proportion.", "The formation energy is relative to diamond Ge, hcp Ru and trigonal Se.", "Our list of phases has no other structure of this formula, so none was compared."], "structure": {"cell": {"a": 3.025, "b": 5.504, "c": 6.245}, "sites": [["Ge", "2a", 0, 0.0681, 0], ["Ru", "2a", 0, 0.2595, 0.348], ["Se", "2a", 0, 0.4218, 0.728]], "relaxed_in": "r²SCAN", "before_relaxation": {"source": "a calculated one from the Alexandria database", "space_group": "Pmn2_1", "cell": {"a": 3.035, "b": 5.562, "c": 6.283}, "sites": [["Ge", "2a", 0, 0.0662, 0], ["Ru", "2a", 0, 0.2609, 0.3471], ["Se", "2a", 0, 0.4201, 0.7249]]}}, "values": {"formation_energy_eV_per_atom": -0.37, "energy_above_hull_meV_per_atom": 34, "cohesive_energy_eV_per_atom": 4.6, "band_gap_eV": 0.71, "gap_is_direct": false, "least_direct_gap_eV": 0.91, "density_g_per_cm3": 8.07, "volume_Å3_per_atom": 17.33, "magnetic_order": "none", "dimensions_of_bonding": 3, "is_polar": true, "nearest_neighbours_Å": {"Ge–Ru": 2.42, "Ru–Se": 2.43}, "neighbours": {"Ge": "3 Ru (1 at 2.42 and 2 at 2.54 Å) and 1 Se at 2.58 Å [4 more Se at 3.40 to 3.49 Å]", "Ru": "3 Ge (1 at 2.42 and 2 at 2.54 Å), 3 Se (2 at 2.43 and 1 at 2.54 Å) and 2 Ru at 3.02 Å", "Se": "3 Ru (2 at 2.43 and 1 at 2.54 Å) and 1 Ge at 2.58 Å"}, "shortest_distances_of_other_pairs_Å": {"Ge–Ge": 3.02}, "lowest_mixture_of_other_formulas": [{"formula": "Ru2Ge3", "space_group": "Pbcn", "share_of_atoms": 0.5, "formation_energy_eV_per_atom": -0.326, "structure_is_from": "the Materials Project"}, {"formula": "RuSe2", "space_group": "Pa-3", "share_of_atoms": 0.4, "formation_energy_eV_per_atom": -0.524, "structure_is_from": "the Materials Project"}, {"formula": "GeSe2", "space_group": "P2_1/c", "share_of_atoms": 0.1, "formation_energy_eV_per_atom": -0.317, "structure_is_from": "the Materials Project"}], "energy_above_that_mixture_meV_per_atom": 34}, "notes_on_the_results": {"notes": ["Through its 3 Se, Ru shares corners with 6 Ru (Ru–Se–Ru 77 to 123°). That count leaves out Ge.", "No moments survive from a start with parallel spins.", "The band gap is indirect, from a point near k = (0.18, 0, 0.45) to a point near k = (0.22, 0, 0). The least direct gap lies at a point near k = (0.24, 0, 0.3). Here k is in the reciprocal axes of the conventional cell.", "At its size, the gap in r²SCAN is typically 20 to 40% too narrow, by our tests, and can be under half the real one."]}, "run_times": {"relaxation_and_ground_state": ["The learned potential PET-MAD, first guess at the structure, which DFT may not use (6 atoms): 17 s on 4 vCPUs (AMD EPYC).", "r²SCAN single point, 3 runs (6 atoms): from 9 s (90 k-points, spin-polarised) to 13 s (360 k-points) on 4 vCPUs (AMD EPYC), summing to 33 s.", "r²SCAN relaxation (6 atoms, 168 k-points, 7 steps): 18 s on 4 vCPUs (AMD EPYC).", "r²SCAN single point with band energies, 3 runs (6 atoms, 224 k-points): from 11 s (bands at 16 k-points) to 17 s (bands at 206 k-points) on 4 vCPUs (AMD EPYC), summing to 40 s.", "Together these used 7.2 vCPU-minutes."]}}